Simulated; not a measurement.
{"formula": "CuP3O8", "space_group": "C2/m", "property": "band gap under pressure", "method": {"name": "r²SCAN, from cells of slightly less and more volume with the shape and atoms relaxed, at 0 K", "program": "dft", "known_error": "In our tests of r²SCAN on nine mostly stiff crystals without moments, the gap's dE/d ln V was on average 1.0 eV from the measured one and its dE/dP 7 meV per GPa, though a soft crystal's error per GPa can be many times that."}, "notes": ["The remaining notes are on the crystal's structure and ground state.", "r²SCAN binds monovalent Cu in oxides too weakly against divalent Cu and the metal, by about 0.1 eV for each Cu atom in our test against measurement. So it makes Cu₂O unstable against CuO and Cu, though the real one is stable.", "r²SCAN puts Cu's and Ag's filled d levels too high, so such a compound's gap is typically 0.8 to 1.5 eV too narrow, and can close."], "caution": "Some of these results are doubtful; see the notes after them.", "structure": {"cell": {"a": 7.655, "b": 4.846, "c": 8.036, "beta": 100.86}, "sites": [["Cu", "2a", 0, 0, 0], ["P", "2c", 0, 0, 0.5], ["P", "4i", 0.3156, 0, 0.3164], ["O", "4i", 0.2056, 0, 0.4593], ["O", "4i", 0.2182, 0, 0.1395], ["O", "8j", 0.0597, 0.2438, 0.6523]], "relaxed_in": "r²SCAN", "starting_structure": "a calculated one from the Open Quantum Materials Database"}, "values": {"gap_slope_with_pressure_meV_per_GPa": -127, "gap_slope_with_log_volume_eV": 2.69, "least_direct_gap_slope_with_log_volume_eV": 2.59, "hydrostatic_bulk_modulus_GPa": 21.1}, "ground_state": {"method": "r²SCAN", "program": "dft", "energy_above_hull_meV_per_atom": 77, "band_gap_eV": 2.68, "magnetic_order": "none"}, "notes_on_the_results": {"notes": ["With 2% less and more volume (steps of 0.02 in ln V), and the shape and atoms relaxed, the pressure changes by +0.47 and −0.38 GPa, which is a bulk modulus of 21.1 GPa. Each 1% of volume changes a by 0.14%, b by 0.02% and c by 0.96%, and the angles too.", "The r²SCAN gap changes by −59 meV when squeezed and by +49 meV when stretched, so dE/d ln V is 2.69 eV and dE/dP is −127.1 meV per GPa.", "The least direct gap changes by −58 meV when squeezed and by +46 meV when stretched, so its dE/d ln V is 2.59 eV and its dE/dP is −122.6 meV per GPa.", "Its elastic constants didn't settle whether the structure is mechanically stable, and these results are for it with its symmetry kept.", "The remaining notes are on the crystal's structure and ground state.", "The crystal's relaxation moved far from the starting structure."]}, "run_times": {"this_property": ["r²SCAN relaxation in a fixed cell, 9 runs (12 atoms, 256 k-points): from 11 s (3 steps) to 16 s (7 steps) on 16 vCPUs (AMD EPYC), summing to 2.0 min.", "r²SCAN single point with band energies, 3 runs (12 atoms, 64 k-points): from 14 s (bands at 53 k-points) to 16 s (bands at 80 k-points) on 4 vCPUs (AMD EPYC), summing to 45 s.", "Together these used 34 vCPU-minutes."]}}